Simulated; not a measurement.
{"fragment": "CCHCHCHCCC", "formula": "C7H3", "face": "RuAl(110)", "about": "Part of a network of reactions for the thermal atomic layer deposition of RuAl on itself. The slab was cut from the crystal at rev-vdW-DF2's lattice (a = 2.993 Å), and is 6.3 Å thick, with its lowest 50% of atoms held and Al and Ru outermost. In rev-vdW-DF2 its surface energy is 42% above that of the lowest face that was tried, (100), at chemical potentials midway between those of the film's equilibria with its two neighbouring solids. In rev-vdW-DF2's tests of this slab with Cl, CO and an adatom, a finer k-mesh than the energies' moved an energy of adsorption by up to 0.007 eV (0.4%), a wider cell (where the site was the same) by 0.01 eV (0.6%), and more held layers by 0.05 eV (2.7%), where the percentages are of those energies' mean size. The clean slab has no moment in rev-vdW-DF2, but r²SCAN+rVV10 has a magnetic state that is 1 meV an atom lower, which isn't used.", "method": "Plane-wave PAW DFT. rev-vdW-DF2 made the structures and vibrations, from starts that learned potentials proposed, and r²SCAN+rVV10, optB88-vdW and RPBE are single points on those structures. optB88-vdW is close kin to rev-vdW-DF2, so their agreement shows little, and RPBE has no dispersion, so it binds large fragments too weakly. A star marks what is adsorbed. Each fragment is alone in its cell on a clean face, where a film that grows is crowded and rough. Energies are electronic, with no zero-point energy unless they say so. The slab is Al32Ru32, with its lowest 32 atoms held, in a cell of 1.01 nm² by 25 Å, with a dipole correction. Its k-mesh is 2×2 shifted for structures and 3×3 for energies, which are extrapolated from a Gaussian smearing of 0.2 eV. Each energy had a search for lower electronic states. rev-vdW-DF2's also tested for a magnet, and the other methods have spin only where it found one. Free molecules and solids were relaxed in rev-vdW-DF2 too, in cells and meshes of their own, and each method has one cutoff for them and the slab. Atoms count as bonded within 1.22 times the sum of their covalent radii plus 0.1 Å, and hollows of different stacking aren't told apart. Wavenumbers are with the slab held still, so by the reduced mass the stretch of a bond to one of its atoms is too low, by up to about half where that atom is much the lighter.", "search": "The learned potential PET-MAD relaxed 112 starts, which were made by docking it at random sites. It then tried 96 changes to the lowest. Another learned potential relaxed 144 more starts. DFT relaxed 5 of the proposed structures.", "known_errors": ["Against 9 binding energies of H, O and small molecules on Ru, Rh and Ir, derived from measurements, the mean absolute error was 0.33 eV (29% of the mean size) in rev-vdW-DF2, 0.49 (43%) in r²SCAN+rVV10, 0.33 (29%) in optB88-vdW and 0.29 (25%) in RPBE. In rev-vdW-DF2, all of them were too strong. RPBE's error is mostly that of NH₃ and two alkanes, which it binds too weakly or not at all. In rev-vdW-DF2, 7 differences between them of over 0.2 eV (0.61 on average) were 25% off, and 100% had the right sign. So rev-vdW-DF2 missed our pass mark (0.2 eV and 25%, with differences under 50% off and 85% right in sign). Trends between faces are barely tested. No measured case had a halogen, a precursor or a large ligand, or was on Mo or a compound.", "A random 75 early fragments were searched again, about three times as hard and from another seed. In rev-vdW-DF2 that found a state over 0.1 eV lower (3% of a mean formation energy) in 6 of them, by at most 0.8 eV. The larger ones among them had had about 50 to 65 starts on PET-MAD, where later ones have 112."], "first_starts_that_became_something_else_on_PET-MAD": {"cyclo[CCCCCHCHCH]*": 3, "cyclo[C(CC)CCHCHCH]*": 2, "cyclo[C(C)CCHCHCHC]*": 2, "cyclo[CCCCH(CHC)CH]*": 1, "others": 2}, "formation_energy_eV": {"reaction": "7 CH4(g) → CCHCHCHCCC* + 12.5 H2(g)", "rev-vdW-DF2": 8.13, "r²SCAN+rVV10": 9.01, "optB88-vdW": 8.17, "RPBE": 10.12, "range": "1.99 eV, 22% of their mean size (0.88 eV without RPBE)", "signs": "agree"}, "in_rev-vdW-DF2": {"bonded": "C to 2 Al and 2 Ru; C to 1 Al and 1 Ru; C to 1 Ru; C to 1 Al and 2 Ru", "bonds_to_the_slab_Å": {"C1–Al(s)": [2.09, 2.11], "C1–Ru(s)": [2.13, 2.35], "C2–Ru(s)": [2.07], "C2–Al(s)": [2.25], "C3–Ru(s)": [2.08], "C10–Ru(s)": [1.98, 2.0], "C10–Al(s)": [2.24]}, "own_bonds_Å": {"C1–C2": 1.35, "C2–C3": 1.4, "C3–C4": 1.39, "C4–C6": 1.4, "C6–C8": 1.4, "C8–C10": 1.4}, "bader_charge_e": -2.08, "bader_charges_e": {"C1": -0.89, "C2": -0.43, "C3": -0.15, "C4": 0.01, "C6": -0.0, "C8": -0.02, "C10": -0.7}, "work_function_eV": {"clean": 4.91, "with_it": 4.53}, "d_band_centre_of_the_bonded_atoms_when_clean_eV": -0.83, "largest_move_of_a_slab_atom_Å": 0.33, "wavenumbers_cm-1": "67 149 178 250 297 321 346 372 410 450 489 527 546 577 712 787 835 943 948 1036 1158 1187 1239 1346 1447 1480 1549 3038 3048 3078", "poses_and_their_eV_above_it_on_the_structures_mesh": [["C to 2 Al and 2 Ru; C to 1 Al and 1 Ru; C to 1 Ru; C to 1 Al and 2 Ru", 0.0], ["C to 1 Al and 2 Ru (×2); C to 1 Al and 1 Ru (×2); C to 1 Ru (×3)", 0.21], ["C to 2 Al and 1 Ru; C to 1 Al and 1 Ru; C to 1 Al and 2 Ru (×2); C to 1 Ru (×2); C to 1 Al", 0.22], ["C to 1 Al and 2 Ru (×2); C to 1 Al and 1 Ru (×2); C to 1 Ru", 0.27]], "structure_Å": "C1 0.00 0.00 1.13; C2 0.40 -1.21 1.57; C3 0.20 -2.53 2.01; C4 0.13 -2.98 3.32; H5 0.30 -2.26 4.12; C6 -0.14 -4.31 3.67; H7 -0.17 -4.56 4.74; C8 -0.41 -5.34 2.77; H9 -0.65 -6.33 3.16; C10 -0.43 -5.13 1.38; Al(s) 1.14 1.41 0.04; Al(s) -1.05 -1.28 -0.14; Ru(s) 1.74 -1.11 0.00; Ru(s) -1.44 1.19 0.10; Ru(s) 0.06 -3.58 0.22; Al(s) 1.06 -6.11 0.02; Ru(s) -1.57 -6.06 0.05"}, "run_times": ["a search for a fragment's poses with the learned potential PET-MAD (74 atoms): 575 s on 16 vCPUs (AMD EPYC).", "relaxations with a learned potential, and not DFT (74 atoms): 20 s on one shared H100.", "rev-vdW-DF2 relaxation of a slab, 6 runs (64 to 74 atoms): 22 to 204 s each on 16 vCPUs (AMD EPYC, Intel Xeon).", "rev-vdW-DF2 single point on a slab, with a search for lower electronic states, 3 runs (64 to 74 atoms): 15 to 615 s each on 16 vCPUs (AMD EPYC, Intel Xeon).", "r²SCAN+rVV10 single point on a slab, with a search for lower electronic states, 2 runs (64 to 74 atoms): 176 to 202 s each on 16 vCPUs (Intel Xeon).", "optB88-vdW single point on a slab, with a search for lower electronic states, 2 runs (64 to 74 atoms): 29 to 203 s each on 16 vCPUs (AMD EPYC, Intel Xeon).", "RPBE single point on a slab, with a search for lower electronic states, 2 runs (64 to 74 atoms): 24 to 60 s each on 16 vCPUs (AMD EPYC, Intel Xeon).", "rev-vdW-DF2 force constants of an adsorbate by finite differences in the DFT code, 2 runs (74 atoms): 375 to 597 s each on 16 vCPUs (AMD EPYC, Intel Xeon)."]}